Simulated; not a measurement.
{"formula": "SrCoCmO4", "space_group": "I4mm", "property": "electric field gradients and quadrupole couplings", "method": {"name": "r²SCAN+U (U = 2.3 eV on Co)", "program": "dft", "known_error": "In our tests on 74 crystals, none a known magnet or with a U, 83 quadrupole couplings lay typically 10% from the measured ones, but small ones can be far off, and in four salts with nearly degenerate d orbitals Fe's Mössbauer splittings were mostly 1.6 to 3 times too large."}, "notes": ["The gradients are for atoms at rest. Vzz is the tensor's principal value of largest size. A coupling is the size of eQVzz/h, for the isotope's tabulated quadrupole moment Q (Stone, IAEA, INDC(NDS)-0833, 2021). A site's number counts its element's sites in the structure's order.", "Spin–orbit coupling is left out, which can move the gradients at and beside Cm. In our tests it moved some heavy elements' by next to nothing, and Bi's in Bi₂Se₃ by over half.", "The gradients are those of the magnetic state, whose order, uneven filling of the orbitals or slight distortion can give a site a gradient or an asymmetry that the structure's symmetry forbids. Where it makes a site's atoms differ, the largest is given. An NQR line leaves out the hyperfine field of that order, which would split it.", "The remaining notes are on the crystal's structure and ground state.", "Nearly all the compounds of Cm from which the hull is built are copies of like elements' compounds, so a missing competing phase is likelier than usual.", "In our tests on oxides, the gap in r²SCAN with a U missed measured ones by 0.5 eV on average, and was about as often too wide as too narrow.", "With spin–orbit coupling a gap in r²SCAN+U is usually too narrow, so it needn't be nearer the real one than the gap without.", "r²SCAN+U can choose the wrong magnetic order, or give one to a crystal that really has none."], "caution": "The crystal's structure or ground state is in some doubt; see the notes after the results.", "values": {"sites": {"Sr": {"Vzz_1e21_V_per_m2": -3.0, "asymmetry": 0.0, "isotope": "87Sr", "quadrupole_coupling_size_MHz": 22.1, "highest_NQR_line_MHz": 3.69}, "Co": {"Vzz_1e21_V_per_m2": 2.45, "asymmetry": 0.22, "Vzz_axis": "along c (towards a neighbouring O)", "isotope": "59Co", "quadrupole_coupling_size_MHz": 24.8, "highest_NQR_line_MHz": 5.3}, "Cm": {"Vzz_1e21_V_per_m2": null}, "O1": {"Vzz_1e21_V_per_m2": 3.56, "asymmetry": 0.01, "isotope": "17O", "quadrupole_coupling_size_MHz": 2.2, "highest_NQR_line_MHz": 0.661}, "O2": {"Vzz_1e21_V_per_m2": 6.33, "asymmetry": 0.01, "isotope": "17O", "quadrupole_coupling_size_MHz": 3.92, "highest_NQR_line_MHz": 1.18}, "O3": {"Vzz_1e21_V_per_m2": 9.96, "asymmetry": 0.03, "isotope": "17O", "quadrupole_coupling_size_MHz": 6.17, "highest_NQR_line_MHz": 1.85}}}, "structure": {"cell": {"a": 3.769, "c": 12.173}, "sites": [["Sr", "2a", 0, 0, 0], ["Co", "2a", 0, 0, 0.3614], ["Cm", "2a", 0, 0, 0.7194], ["O", "2a", 0, 0, 0.1983], ["O", "2a", 0, 0, 0.5262], ["O", "4b", 0, 0.5, 0.3493]], "relaxed_in": "r²SCAN+U (U = 2.3 eV on Co)", "starting_structure": "a guess, made by putting other elements into another crystal's structure, with its cell estimated from like compounds, by learned potentials and a fit to DFT's volumes"}, "ground_state": {"method": "r²SCAN+U", "program": "dft", "energy_above_hull_meV_per_atom": 0, "magnetic_order": "antiferromagnetic"}, "notes_on_the_results": {"notes": ["In 10²¹ V/m², Vzz comes out as −27.0 (asymmetry 0.00) at Cm. That isn't given as a value, since the f shell may be partly filled, and this calculation can't be relied on for which of its orbitals are filled.", "By Löwdin's projections, Co's d orbitals hold 7.22 electrons, and dxy + dx²−y² − (dxz + dyz)/2 − dz² is +0.02, with z along the axis of Vzz. These counts move charge from anions to cations, so they compare only between sites with like neighbours, and to about 0.03 electron. A positive imbalance makes Vzz more positive, but uneven p orbitals, which aren't counted, often outweigh it.", "The remaining notes are on the crystal's structure and ground state.", "One compound that might be among its lowest competing phases, Co₃Cm₄O₁₀ (structure by analogy, space group P2_1/c, with 68 atoms in its primitive cell), went uncalculated, so the energy above the hull may be too low."]}, "run_times": {"this_property": ["r²SCAN+U single point with electric field gradients (14 atoms, 216 k-points, spin-polarised): 15 s on 16 vCPUs (AMD EPYC).", "r²SCAN+U single point (14 atoms, 216 k-points, spin-polarised): 64 s on 16 vCPUs (Intel Xeon).", "Together these used 21 vCPU-minutes."]}}